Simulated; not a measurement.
{"formula": "Fe2HfSnO6", "space_group": "P1", "property": "Bader charges", "method": {"name": "r²SCAN+U (U = 2.5 eV on Fe), with Bader's analysis of the density", "program": "our DFT code", "known_error": "In our tests on over 100 crystals, our DFT code's and VASP's mean charges of an element differed by 0.01 e in the median, and by about 0.3 e at most, in perchlorates, where our DFT code's match a calculation with all the electrons."}, "notes": ["A Bader charge is not an oxidation state: in a salt it's usually smaller, and in an alloy it also counts how the atoms share the space.", "Our own script averages the atoms' charges, and gives any maximum of the density on a bond between two like atoms of a non-metal or metalloid to those atoms.", "The values leave out spin–orbit coupling.", "The remaining notes are on the crystal's structure and ground state.", "In our tests on oxides, the gap in r²SCAN with a U missed measured ones by 0.5 eV on average, and was about as often too wide as too narrow.", "r²SCAN+U can choose the wrong magnetic order, or give one to a crystal that really has none."], "caution": "The crystal's structure or ground state is in some doubt; see the notes after the results.", "values": {"mean_charges_e": {"Fe": 1.45, "Hf": 2.72, "Sn": 2.58, "O": -1.37}, "mean_basin_volumes_Å3": {"Fe": 10.0, "Hf": 10.0, "Sn": 9.9, "O": 12.8}}, "structure": {"cell": {"a": 5.285, "b": 5.34, "c": 5.64, "alpha": 61.88, "beta": 62.25, "gamma": 60.59}, "sites": [["Fe", "1a", 0, 0, 0], ["Fe", "1a", 0.4991, 0.5002, 0.5089], ["Hf", "1a", 0.2154, 0.2005, 0.3702], ["Sn", "1a", 0.7098, 0.7017, 0.8765], ["O", "1a", 0.0895, 0.8137, 0.6639], ["O", "1a", 0.3274, 0.5838, 0.1792], ["O", "1a", 0.4103, 0.0816, 0.6842], ["O", "1a", 0.6028, 0.9247, 0.1608], ["O", "1a", 0.8142, 0.4233, 0.6647], ["O", "1a", 0.9273, 0.3187, 0.1628]], "relaxed_in": "r²SCAN+U (U = 2.5 eV on Fe)", "starting_structure": "a calculated one from the Alexandria database"}, "ground_state": {"method": "r²SCAN+U", "program": "our DFT code", "energy_above_hull_meV_per_atom": 35, "magnetic_order": "ferrimagnetic"}, "notes_on_the_results": {"notes": ["The remaining notes are on the crystal's structure and ground state.", "The lowest calculated mixture of competing phases rests on the fitted energy of Fe, with which that metal's compounds are usually off by 0.1 eV for each of its atoms, and seldom by over 0.3. Alloys and other metal-rich compounds of Fe are left out in r²SCAN+U, and one of them might lower the mixture.", "Its opposed Fe moments are equal, as in an antiferromagnet, and it counts as ferrimagnetic only because no symmetry relates their sites."]}, "run_times": {"this_property": ["Our DFT code, r²SCAN+U single point with Bader charges (10 atoms, 7×7×7 k-mesh, spin-polarised): 54 s on 16 vCPUs (Intel Xeon)."]}}